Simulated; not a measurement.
{"formula": "TlYSiS4", "space_group": "P2_1/m", "property": "effective masses", "method": {"name": "r²SCAN+rVV10 without spin–orbit coupling or phonons, as the bare bands' conductivity masses, averaged over each edge's carriers at 300 K", "program": "The DFT code and BoltzTraP2 26.3.1", "known_error": "In our tests against HSE06 with spin–orbit coupling, r²SCAN's mean masses were 8% off for the electrons of 12 semiconductors and 13% off for the holes of nine, which were mostly too light."}, "notes": ["A carrier's mass is the harmonic mean over directions.", "The distance to the next band is the least at one k-point, among the states within 0.1 eV of the edge.", "Spin–orbit coupling on its heavy atoms can change the masses markedly.", "Coordinates of k are in the reciprocal axes of the conventional cell.", "The remaining notes are on the crystal's structure and ground state.", "The gap in r²SCAN+rVV10 is typically 20 to 30% too narrow, by our tests.", "With spin–orbit coupling a gap in r²SCAN+rVV10 is usually too narrow, so it needn't be nearer the real one than the gap without."], "caution": "The crystal's structure or ground state is in some doubt; see the notes after the results.", "values": {"electron_mass_mₑ": 0.92, "electron_masses_by_direction_mₑ": {"at 3° from a": 0.69, "along b": 0.73, "at 3° from the normal to the ab plane": 2.3}, "electron_density_of_states_mass_mₑ": 1.6, "effective_density_of_conduction_states_at_300_K_per_cm3": 5e+19, "conduction_bottom_at": "zone-boundary point k = (0.5, 0, −0.5)", "distance_to_the_next_conduction_band_eV": 0.22, "hole_mass_mₑ": 1.3, "hole_masses_by_direction_mₑ": {"along b": 0.61, "at 11° from the normal to the ab plane": 2.5, "at 11° from a": 3.8}, "hole_density_of_states_mass_mₑ": 1.8, "effective_density_of_valence_states_at_300_K_per_cm3": 5.9e+19, "valence_top_at": "Γ", "distance_to_the_next_valence_band_eV": 0.11}, "structure": {"cell": {"a": 6.346, "b": 6.502, "c": 8.579, "beta": 108.21}, "sites": [["Tl", "2e", 0.2413, 0.25, 0.4347], ["Y", "2e", 0.2679, 0.25, 0.9468], ["Si", "2e", 0.7175, 0.25, 0.8224], ["S", "2e", 0.9189, 0.25, 0.0716], ["S", "2e", 0.9105, 0.25, 0.6636], ["S", "4f", 0.5045, 0.0032, 0.2143]], "relaxed_in": "r²SCAN+rVV10", "starting_structure": "a calculated one from the Alexandria database"}, "ground_state": {"method": "r²SCAN+rVV10", "program": "dft", "energy_above_hull_meV_per_atom": 5, "magnetic_order": "none"}, "notes_on_the_results": {"notes": ["The remaining notes are on the crystal's structure and ground state.", "The crystal lies 5 meV per atom above another structure of this formula, one built by analogy with a form of CsDySiS₄, in space group P2_12_12_1."]}, "run_times": {"this_property": ["r²SCAN+rVV10 single point with band energies, 5 runs (14 atoms, 30 k-points): from 10 s (bands at 55 k-points) to 25 s (bands at 320 k-points) on 16 vCPUs (Intel Xeon), summing to 80 s.", "BoltzTraP2, band interpolation and Boltzmann transport (14 atoms, 6 bands, 554 irreducible k-points): 5 s on 4 vCPUs (AMD EPYC).", "Together these used 22 vCPU-minutes."]}}